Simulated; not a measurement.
{"formula": "Rb3PaF8", "space_group": "I4/mmm", "property": "Bader charges", "method": {"name": "r²SCAN, with Bader's analysis of the density", "program": "our DFT code", "known_error": "In our tests on over 100 crystals, our DFT code's and VASP's mean charges of an element differed by 0.01 e in the median, and by about 0.3 e at most, in perchlorates, where our DFT code's match a calculation with all the electrons."}, "notes": ["A Bader charge is not an oxidation state: in a salt it's usually smaller, and in an alloy it also counts how the atoms share the space.", "Our own script averages the atoms' charges, and gives any maximum of the density on a bond between two like atoms of a non-metal or metalloid to those atoms.", "The values leave out spin–orbit coupling.", "The remaining notes are on the crystal's structure and ground state.", "Few compounds of Pa have been made, so a missing competing phase is likelier than usual.", "Where empty 5f levels set the gap, that in r²SCAN can be far narrower than a hybrid functional's, and we haven't tested it against measurement.", "With spin–orbit coupling a gap in r²SCAN is usually too narrow, so it needn't be nearer the real one than the gap without."], "values": {"mean_charges_e": {"Rb": 0.92, "Pa": 3.29, "F": -0.76}, "mean_basin_volumes_Å3": {"Rb": 25.4, "Pa": 14.9, "F": 15.9}}, "structure": {"cell": {"a": 6.176, "c": 12.193}, "sites": [["Rb", "2a", 0, 0, 0], ["Rb", "4d", 0, 0.5, 0.25], ["Pa", "2b", 0, 0, 0.5], ["F", "16m", 0.2071, 0.2071, 0.3949]], "relaxed_in": "r²SCAN", "starting_structure": "a calculated one from the Alexandria database"}, "ground_state": {"method": "r²SCAN", "program": "our DFT code", "energy_above_hull_meV_per_atom": 0, "magnetic_order": "none"}, "notes_on_the_results": {"notes": ["The basins leave out 6% of the cell, where the density is under 0.001 electrons per bohr³."]}, "run_times": {"this_property": ["Our DFT code, r²SCAN single point with Bader charges (12 atoms, 200 k-points): 20 s on 4 vCPUs (Intel Xeon)."]}}